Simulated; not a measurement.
{"formula": "K2PaPuO6", "space_group": "P4/mmm", "property": "relaxed structure and formation energy", "method": {"name": "r²SCAN", "program": "dft", "known_error": "On compounds of Pa to Cm in our tests, with or without rVV10, it missed over 50 measured formation enthalpies by 0.07 to 0.08 eV per atom and 147 volumes by 2.2% on average."}, "notes": ["A learned potential took the relaxation's first steps, and DFT finished it. No distortion of lower symmetry was looked for, except any that an order of spins or orbitals brings, so the crystal may be unstable against one.", "In our tests the cohesive energies of Th to Cm missed by up to 1 eV per atom.", "The density takes Pu's mass number as 244.", "A label such as O1 counts that element's sites, in the structure's order.", "The formation energy is relative to bcc K, tetragonal Pa, distorted δ-Pu (not its usual form, antiferromagnetic in r²SCAN, unlike the real metal) and O₂ molecules.", "A partly filled 5f shell has several states in r²SCAN, and a calculation can end in one that is up to 0.1 eV per atom above the lowest, with another gap and another ranking of the magnetic orders.", "The moments on plutonium are the spins alone, without the orbital moment, which opposes the spin and is usually as large or larger. The real moments on plutonium, and their order, may be quite different, or they may vanish.", "Protactinium and plutonium have no stable isotopes, so this crystal is radioactive.", "Its gap is called direct or indirect in the zone of the magnetic cell, which is twice as large as the crystal's primitive cell and folds its bands. r²SCAN puts the filled 5f levels of plutonium too high and the empty ones too low, so the real gap may be much wider than r²SCAN's, as it was by 1.5 to 2 eV in our tests of three dioxides.", "r²SCAN can choose the wrong magnetic order, or give one to a crystal that really has none."], "values": {"formation_energy_eV_per_atom": -3.074, "cohesive_energy_eV_per_atom": 5.91, "band_gap_eV": 1.29, "gap_is_direct": true, "least_direct_gap_eV": 1.29, "density_g_per_cm3": 6.73, "volume_Å3_per_atom": 16.01, "magnetic_order": "antiferromagnetic", "kind_of_order_is_decided_in_this_method": true, "net_moment_μB_per_formula_unit": 0.0, "dimensions_of_bonding": 3, "is_polar": false, "nearest_neighbours_Å": {"Pu–O": 2.12, "Pa–O": 2.16, "K–O": 2.99}, "neighbours": {"K": "12 O (4 at 2.99, 4 at 3.05 and 4 at 3.10 Å) [KO₁₂ cuboctahedron]", "Pa": "6 O (4 at 2.16 and 2 at 2.19 Å) [PaO₆ octahedron]", "Pu": "6 O (2 at 2.12 and 4 at 2.16 Å) [PuO₆ octahedron]", "O1": "2 Pu at 2.16 Å (180° apart) and 4 K at 2.99 Å", "O2": "2 Pa at 2.16 Å (180° apart) and 4 K at 3.10 Å", "O3": "1 Pu at 2.12 Å, 1 Pa at 2.19 Å and 4 K at 3.05 Å"}, "shortest_distances_of_other_pairs_Å": {"K–Pu": 3.69, "K–Pa": 3.78}}, "structure": {"cell": {"a": 4.312, "c": 8.611}, "sites": [["K", "2g", 0, 0, 0.2594], ["Pa", "1c", 0.5, 0.5, 0], ["Pu", "1d", 0.5, 0.5, 0.5], ["O", "2e", 0, 0.5, 0.5], ["O", "2f", 0, 0.5, 0], ["O", "2h", 0.5, 0.5, 0.2538]], "relaxed_in": "r²SCAN", "before_relaxation": {"source": "a calculated one from the Alexandria database", "space_group": "P4/mmm", "cell": {"a": 4.333, "c": 8.677}, "sites": [["K", "2g", 0, 0, 0.2597], ["Pa", "1c", 0.5, 0.5, 0], ["Pu", "1d", 0.5, 0.5, 0.5], ["O", "2e", 0, 0.5, 0.5], ["O", "2f", 0, 0.5, 0], ["O", "2h", 0.5, 0.5, 0.2538]]}}, "notes_on_the_results": {"notes": ["Through its 6 O, Pa shares corners with 4 Pa (Pa–O–Pa 180°) and 2 Pu. Through its 6 O, Pu shares corners with 2 Pa and 4 Pu (Pu–O–Pu 180°). That count leaves out K.", "No energy above the hull was calculated in this method.", "The f electrons can settle in several states here, and a plain start needn't reach the lowest. So after a first relaxation and search of the magnetic orders, the DFT code searched for it, on coarse settings and with no symmetry imposed. The r²SCAN structure and order were then found again, starting from that search's orbitals. A lower state may still exist, as in a larger cell. Each search of the orbitals was also tried with a negligible U, of 10⁻⁶ eV, which can change where it ends. The crystal isn't compared with competing phases, since their orbitals weren't searched in that way. The ground state wasn't run with spin–orbit coupling, since such a run can't be started from chosen orbitals here."]}, "run_times": {"relaxation_and_ground_state": ["The learned potential PET-OMat, first guess at the structure, which DFT may not use (10 atoms): 9 s on 4 vCPUs (AMD EPYC).", "r²SCAN single point, 34 runs: from 11 s (10 atoms, 64 k-points, light settings) to 17 min (20 atoms, 147 k-points, spin-polarised) on 4 vCPUs (Intel Xeon), summing to 74 min.", "r²SCAN single point, 14 runs (spin-polarised): from 21 s (10 atoms, 64 k-points, light settings) to 2.0 min (20 atoms, 64 k-points, light settings) on 16 vCPUs (Intel Xeon), summing to 15 min.", "r²SCAN single point (20 atoms, 64 k-points, spin-polarised): 1.8 min on 8 vCPUs (Intel Xeon).", "r²SCAN relaxation, 4 runs (spin-polarised): from 37 s (10 atoms, 216 k-points, 5 steps) to 2.1 min (20 atoms, 64 k-points, 9 steps) on 16 vCPUs (Intel Xeon), summing to 4.9 min.", "r²SCAN relaxation (10 atoms, 144 k-points, spin-polarised, 6 steps): 3.9 min on 4 vCPUs (Intel Xeon).", "r²SCAN search for the lowest filling of the orbitals, 2 runs (20 atoms, 9 k-points, spin-polarised, light settings): 1.9 to 2.4 min each on 8 vCPUs (Intel Xeon).", "r²SCAN search for the lowest filling of the orbitals, 4 runs (spin-polarised, light settings): from 89 s (10 atoms, 18 k-points) to 4.5 min (20 atoms, 9 k-points) on 4 vCPUs (Intel Xeon), summing to 12 min.", "r²SCAN single point with band energies, 2 runs (20 atoms, 147 k-points, spin-polarised): 10 min (bands at 41 k-points) and 10 min (bands at 18 k-points) on 4 vCPUs (Intel Xeon).", "Together these used 13 vCPU-hours."]}}